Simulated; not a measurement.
{"formula": "LaHg", "space_group": "Pm-3m", "property": "phonon spectrum", "method": {"name": "harmonic phonons by finite displacements in r²SCAN", "program": "The DFT code for the forces and phonopy 4.13 for the interpolation, with our own scripts for the force constants and sums", "known_error": "In our tests on crystals that r²SCAN makes magnetic metals, the highest optical frequency at Γ, without any longitudinal shift, was typically 4% from the measured one and at worst 19% (12 crystals), but it gave a stable ferromagnet (hcp Co) a large imaginary mode in two programs."}, "notes": ["The force constants are from frozen waves at 6 distinct wavevectors, on a superlattice that is at least 13 Å across. The softest waves were calculated again with more k-points.", "The electrons are smeared by 0.15 eV, which weakens any anomaly that comes from the Fermi surface.", "The sums over the modes are given whether or not the crystal survives to each temperature, and leave out anharmonicity, thermal expansion, the electrons' part and the spins' part.", "The k-points can move a metal's low modes far: in our tests a denser mesh raised one by half in one metal, and made a large imaginary one real in another.", "The spectrum is that of this magnetic state, and weak moments that the real metal lacks could hide an instability.", "An instability that the Fermi surface causes between the calculated wavevectors could be missed, as could a weak one to a uniform strain.", "The Debye temperature is that of a Debye spectrum with the same mean frequency, and can lie far from the usual one, which rests on the sound waves.", "The dispersion's lines are in the reciprocal axes of the conventional cell, and run from Γ up to the wave that doubles the primitive cell. A point with * is interpolated, which is least sure for the lowest branches, and can make a real mode imaginary.", "The values leave out spin–orbit coupling."], "caution": "The crystal's structure or ground state is in some doubt; see the notes after the results.", "values": {"has_imaginary_modes": false, "highest_frequency_cm-1": 109, "optical_frequencies_at_gamma_cm-1": [77, 77, 77], "frequencies_at_zone_boundary_cm-1": {"M": [10, 10, 49, 52, 109, 109], "X": [52, 52, 57, 69, 69, 100], "R": [54, 54, 54, 109, 109, 109]}, "dispersion_cm-1": {"(ζ, 0, 0)": {"ζ = 0": [0, 0, 0, 77, 77, 77], "ζ = 1/8*": [17, 17, 26, 76, 76, 79], "ζ = 1/4*": [34, 34, 47, 74, 74, 85], "ζ = 3/8*": [46, 46, 56, 71, 71, 95], "ζ = 1/2": [52, 52, 57, 69, 69, 100]}, "(ζ, ζ, 0)": {"ζ = 0": [0, 0, 0, 77, 77, 77], "ζ = 1/8*": [14, 23, 40, 75, 75, 80], "ζ = 1/4": [20, 40, 55, 67, 84, 90], "ζ = 3/8*": [16, 34, 48, 57, 102, 103], "ζ = 1/2": [10, 10, 49, 52, 109, 109]}, "(ζ, ζ, ζ)": {"ζ = 0": [0, 0, 0, 77, 77, 77], "ζ = 1/8*": [22, 22, 48, 72, 79, 79], "ζ = 1/4*": [39, 39, 45, 83, 87, 87], "ζ = 3/8*": [43, 50, 50, 100, 101, 101], "ζ = 1/2": [54, 54, 54, 109, 109, 109]}}, "density_of_states": {"bin_width_cm-1": 10, "percent_of_modes": [0, 4, 10, 9, 14, 15, 5, 12, 9, 10, 12]}, "mean_frequency_cm-1": 63, "mean_frequency_by_element_cm-1": {"La": 77, "Hg": 49}, "debye_temperature_of_the_mean_frequency_K": 121, "widest_gap_cm-1": 0, "zero_point_energy_meV_per_atom": 11.7, "vibrational_free_energy_meV_per_atom": {"50 K": 8, "100 K": -4, "200 K": -46, "298 K": -100, "600 K": -311, "1000 K": -650}, "vibrational_entropy_J_per_K_mol_atoms": {"50 K": 16.5, "100 K": 31.2, "200 K": 47.8, "298 K": 57.6, "600 K": 74.9, "1000 K": 87.7}, "isochoric_heat_capacity_J_per_K_mol_atoms": {"50 K": 18.8, "100 K": 23.1, "200 K": 24.4, "298 K": 24.7, "600 K": 24.9, "1000 K": 24.9}, "isochoric_specific_heat_at_298_K_J_per_g_K": 0.146, "mean_on_site_force_constant_N_per_m": {"La": 54, "Hg": 33}, "rms_displacement_along_one_axis_at_298_K_Å": {"La": 0.139, "Hg": 0.167}, "rms_displacement_along_one_axis_at_0_K_Å": {"La": 0.044, "Hg": 0.046}}, "structure": {"cell": {"a": 3.896}, "sites": [["La", "1a", 0, 0, 0], ["Hg", "1b", 0.5, 0.5, 0.5]], "relaxed_in": "r²SCAN", "starting_structure": "a measured one from the Crystallography Open Database"}, "ground_state": {"method": "r²SCAN", "program": "dft", "energy_above_hull_meV_per_atom": 0, "magnetic_order": "ferromagnetic"}, "notes_on_the_results": {"notes": ["The zone's boundary is listed only where a wave doubles the cell. The softest mode there has 80% of its kinetic energy on Hg and 20% on La. Hg moves furthest.", "The spectrum has no gap wider than 6 cm⁻¹.", "The forces are those of its calculated ferromagnetic order at 0 K.", "The remaining notes are on the crystal's structure and ground state.", "DFT often gives a metal weak moments that the real one lacks, so this one's may not be real."]}, "run_times": {"this_property": ["r²SCAN single point, 2 runs (2 atoms, spin-polarised): 8 s (3,456 k-points) and 14 s (8,192 k-points) on 4 vCPUs (AMD EPYC).", "r²SCAN single point, 8 runs (spin-polarised): from 27 s (2 atoms, 3,456 k-points) to 6.0 min (8 atoms, 864 k-points) on 16 vCPUs, summing to 15 min.", "phonopy, phonon spectrum and thermal properties from given force constants (2 atoms): 2 s on 4 vCPUs (AMD EPYC).", "phonopy, phonon density of states from given force constants (2 atoms): 1 s on 4 vCPUs (AMD EPYC).", "phonopy, phonon dispersion from given force constants (2 atoms): 2 s on 4 vCPUs (AMD EPYC).", "Together these used 4.1 vCPU-hours."]}}